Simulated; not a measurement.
{"material": "Tl", "space_group": "P6_3/mmc (194)", "method": "Plane-wave PAW DFT in our DFT code, on a perfect, fully ordered crystal, which may really be disordered, or stable only at another pressure or temperature. The main method, r²SCAN, relaxed it at 0 K within its space group, and searched its primitive cell for a lower electronic or magnetic state. Its Fermi surface is in r²SCAN, PBEsol, LAK (the meta-GGA of Lebeda, Aschebrock and Kümmel), HSE06 and r²SCAN with spin–orbit coupling, all from that structure and any moments, with no further search. Spin–orbit coupling is left out unless it's named. The interpolated bands were cut into sheets at a row of energies, for a thermal mean at 295 K, and Chambers's formula was summed over the electrons' semiclassical orbits on them, without magnetic breakdown. Except in any section on phonons, the scattering isn't calculated. Every state is assumed to have either the same mean free path λ or the same relaxation time, whose size then cancels from the weak-field Hall coefficient.", "definitions": "The Hall tensor R is that of E = (R B) × J, and is negative for electrons. Its mean is a third of its trace. The Hall density is 1/|eR|, from that mean, and counts the carriers only for a single round pocket. ρλ is the resistivity times an equal path, and its mean is that of the mean conductivity. The Hall mobility is the size of the mean R over the mean resistivity, so in an anisotropic metal it mixes directions. It's left out where the anisotropy is extreme, or puts it above the mobility for every choice of axes. The ballistic conductance is per area of the named plane. x lies along a, y in the plane of a and b, and z at right angles to both.", "tests": "Our tests, as shares of a Hall tensor's largest component (or of 0.5e-10 m³/C, if that is more), for assumed scattering: in the main method, finer meshes and sheets moved about 4,000 metals' tensors at 0 K by a median 0.3%, about one in 100 by over 10%, and the worst by 56%. Our own sum over the triangles stands in for the orbits where the usual sheets failed, where ρλ differs over tenfold between directions, or where the tensors at 0 and 295 K lie very far apart. In PBEsol, VASP with BoltzTraP2 repeated 131 cells of up to 8 atoms within a median 2.5% for equal paths and 5% for equal times, though a tenth were over about 20% off, and the worst 73%. The finer settings moved the mean transverse magnetoresistance at 100 T nm by a median 0.3% of itself and up to 20%, where it's over 0.001%. HSE06's k-mesh is twice as coarse as the others', and neither it nor the phonons' meshes were tested.", "lab_check": "Our Hall coefficients missed their lab check, which was fixed beforehand for equal paths. In 16 nonmagnetic elements at room temperature, the main method's differed from the measured ones by a median 59%, and had the wrong sign in 5 of the 14 that aren't near zero. For equal times they differed by 41%, with one of those signs wrong and another value near zero, and with the phonons' own scattering by 24% (in 15), with none wrong. Most of the measurements were taken at second hand, and one doubtful one was left out.", "series": ["Elemental metals: Hall coefficients"], "with_the_phonons'_scattering": {"method": "The linearised Boltzmann equation was solved at 295 K, at each functional's own 0 K lattice and without spin–orbit coupling, with harmonic phonons and their couplings from density-functional perturbation theory. It leaves out thermal expansion, anharmonicity, defects and all other scattering. The mean free path is ρλ over the resistivity, averaged over three axes.", "doubts": ["Some of these results are doubtful; see the notes after them."], "by_method": {"r²SCAN": {"Hall_coefficient_1e-10_m3_C": {"field along a": -1.26, "field along c": -0.486, "mean": -1.0}, "resistivity_uohm_cm": {"along a": 22.9, "along c": 15.6, "mean": 19.8}, "mean_free_path_nm": 5.72, "Hall_mobility_cm2_V_s": 5.1, "cell_lengths_A": [3.543, 3.543, 5.545]}, "PBEsol": {"Hall_coefficient_1e-10_m3_C": {"field along a": -1.28, "field along c": -0.681, "mean": -1.08}, "resistivity_uohm_cm": {"along a": 17.0, "along c": 11.9, "mean": 14.9}, "mean_free_path_nm": 7.1, "Hall_mobility_cm2_V_s": 7.3, "cell_lengths_A": [3.468, 3.468, 5.494]}, "RPBE": {"Hall_coefficient_1e-10_m3_C": {"field along a": -1.33, "field along c": -0.437, "mean": -1.04}, "resistivity_uohm_cm": {"along a": 31.6, "along c": 20.7, "mean": 26.9}, "mean_free_path_nm": 4.68, "Hall_mobility_cm2_V_s": 3.9, "cell_lengths_A": [3.688, 3.688, 5.728]}}, "the_resistivity's_lab_check": "This method passed its lab check on elemental metals. At room temperature the main method differed from the measured phonon-limited resistivities of 7 nonmagnetic cubic metals by 8% on average (6 too low), and gave no value for one hexagonal one. In the one magnet, whose scattering by spins it leaves out, it was 55% too low. It differed from less certain values for Ru by 13% on average (all too low).", "notes_on_the_results": {"doubts": ["In r²SCAN and RPBE the program warned that its phonons hadn't converged with their meshes."]}}, "Hall_coefficient_at_295_K_for_assumed_scattering_1e-10_m3_C": {"r²SCAN": {"equal_mean_free_paths": {"field along a": -1.01, "field along c": -1.55, "mean": -1.19}, "equal_relaxation_times": {"field along a": -1.37, "field along c": -0.886, "mean": -1.21}}, "PBEsol": {"equal_mean_free_paths": {"field along a": -1.11, "field along c": -1.59, "mean": -1.27}, "equal_relaxation_times": {"field along a": -1.43, "field along c": -0.958, "mean": -1.27}}, "LAK": {"equal_mean_free_paths": {"field along a": -0.646, "field along c": -1.29, "mean": -0.859}, "equal_relaxation_times": {"field along a": -1.21, "field along c": -0.744, "mean": -1.05}}, "HSE06": {"equal_mean_free_paths": {"field along a": -1.35, "field along c": -1.75, "mean": -1.48}, "equal_relaxation_times": {"field along a": -1.54, "field along c": -1.06, "mean": -1.38}}, "r²SCAN with spin–orbit coupling": {"equal_mean_free_paths": {"field along a": -0.337, "field along c": -0.478, "mean": -0.384}, "equal_relaxation_times": {"field along a": -0.465, "field along c": 0.448, "mean": -0.161}}}, "its_mean_for_equal_paths": {"sign": "All 5 methods with a value have it negative, though they share that assumption.", "range_across_methods_1e-10_m3_C": 1.1, "as_percent_of_their_mean_size": 110.0}, "from_that_mean": {"r²SCAN": {"sign": "as of electrons", "Hall_density_1e22_per_cm3": 5.23, "Hall_density_per_atom": 1.58, "Hall_mobility_for_each_nm_of_path_cm2_V_s": 1.05}, "PBEsol": {"sign": "as of electrons", "Hall_density_1e22_per_cm3": 4.92, "Hall_density_per_atom": 1.48, "Hall_mobility_for_each_nm_of_path_cm2_V_s": 1.13}, "LAK": {"sign": "as of electrons", "Hall_density_1e22_per_cm3": 7.26, "Hall_density_per_atom": 2.19, "Hall_mobility_for_each_nm_of_path_cm2_V_s": 0.75}, "HSE06": {"sign": "as of electrons", "Hall_density_1e22_per_cm3": 4.21, "Hall_density_per_atom": 1.27, "Hall_mobility_for_each_nm_of_path_cm2_V_s": 1.34}, "r²SCAN with spin–orbit coupling": {"sign": "as of electrons", "Hall_density_1e22_per_cm3": 16.2, "Hall_density_per_atom": 4.89, "Hall_mobility_for_each_nm_of_path_cm2_V_s": 0.297}}, "by_band_in_r²SCAN_for_equal_paths": {"about": "The bands near the Fermi level, upwards in energy, but for those with next to no part. Two that a screw axis sticks together on a face of the zone count as one.", "bands": [{"percent_of_the_conductivity": 96.4, "part_of_the_mean_Hall_coefficient_1e-10_m3_C": -0.453}, {"percent_of_the_conductivity": 3.6, "part_of_the_mean_Hall_coefficient_1e-10_m3_C": -0.74}]}, "magnetoresistance": {"about": "The rise of the resistivity in a field, in % and to no finer than 0.001, for equal paths. It depends only on the field times the path. A mean is over fields and currents along x, y and z. These values have no lab check.", "transverse_mean": {"r²SCAN": {"100 T nm": 1.4, "1000 T nm": 29.0}, "PBEsol": {"100 T nm": 1.4, "1000 T nm": 30.0}, "LAK": {"100 T nm": 1.5, "1000 T nm": 29.0}, "HSE06": {"100 T nm": 1.4, "1000 T nm": 30.0}, "r²SCAN with spin–orbit coupling": {"100 T nm": 0.62, "1000 T nm": 19.0}}, "longitudinal_mean": {"r²SCAN": {"100 T nm": 0.66, "1000 T nm": 12.0}, "PBEsol": {"100 T nm": 0.66, "1000 T nm": 12.0}, "LAK": {"100 T nm": 0.68, "1000 T nm": 12.0}, "HSE06": {"100 T nm": 0.64, "1000 T nm": 12.0}, "r²SCAN with spin–orbit coupling": {"100 T nm": 0.23, "1000 T nm": 8.4}}, "in_r²SCAN_at_100_T_nm": {"field along x": {"current along x": 0.89, "current along y": 2.1, "current along z": 1.0}, "field along y": {"current along x": 2.1, "current along y": 0.81, "current along z": 0.98}, "field along z": {"current along x": 1.2, "current along y": 1.2, "current along z": 0.28}}}, "Fermi_surface": {"r²SCAN": {"rho_lambda_1e-16_ohm_m2": {"along a": 13.2, "along c": 8.85, "mean": 11.3}, "mean_speed_1e5_m_s": 13.1, "ballistic_conductance_1e15_S_m2": {"(0001)": 0.791, "(10-10)": 0.603, "(11-20)": 0.571, "(10-11)": 0.657}}, "PBEsol": {"rho_lambda_1e-16_ohm_m2": {"along a": 13.0, "along c": 8.84, "mean": 11.2}, "mean_speed_1e5_m_s": 12.7, "ballistic_conductance_1e15_S_m2": {"(0001)": 0.793, "(10-10)": 0.611, "(11-20)": 0.578, "(10-11)": 0.663}}, "LAK": {"rho_lambda_1e-16_ohm_m2": {"along a": 13.4, "along c": 8.89, "mean": 11.5}, "mean_speed_1e5_m_s": 12.7, "ballistic_conductance_1e15_S_m2": {"(0001)": 0.785, "(10-10)": 0.593, "(11-20)": 0.562, "(10-11)": 0.648}}, "HSE06": {"rho_lambda_1e-16_ohm_m2": {"along a": 12.8, "along c": 8.78, "mean": 11.1}, "mean_speed_1e5_m_s": 14.4, "ballistic_conductance_1e15_S_m2": {"(0001)": 0.799, "(10-10)": 0.618, "(11-20)": 0.585, "(10-11)": 0.67}}, "r²SCAN with spin–orbit coupling": {"rho_lambda_1e-16_ohm_m2": {"along a": 15.5, "along c": 9.75, "mean": 12.9}, "mean_speed_1e5_m_s": 12.7, "ballistic_conductance_1e15_S_m2": {"(0001)": 0.708, "(10-10)": 0.517, "(11-20)": 0.483, "(10-11)": 0.574}}}, "at_0_K": {"Hall_coefficient_1e-10_m3_C": {"r²SCAN": {"equal_mean_free_paths": {"field along a": -1.03, "field along c": -1.56, "mean": -1.21}, "equal_relaxation_times": {"field along a": -1.37, "field along c": -0.884, "mean": -1.21}}}, "largest_change_of_a_component_with_finer_meshes_and_sheets_in_r²SCAN": {"equal_mean_free_paths": {"1e-10_m3_C": 0.002, "percent_of_the_largest_component": 0.1}, "equal_relaxation_times": {"1e-10_m3_C": 0.002, "percent_of_the_largest_component": 0.1}}}, "copper_calculated_likewise": {"Hall_coefficient_at_295_K_1e-10_m3_C": {"with_the_phonons'_scattering": {"r²SCAN": -0.399, "PBEsol": -0.389, "RPBE": -0.477}, "equal_mean_free_paths": {"r²SCAN": -0.357, "PBEsol": -0.358, "LAK": -0.35, "HSE06": -0.375}, "equal_relaxation_times": {"r²SCAN": -0.452, "PBEsol": -0.453, "LAK": -0.444, "HSE06": -0.472}}, "transverse_magnetoresistance_at_100_T_nm_percent": {"r²SCAN": 0.027, "PBEsol": 0.027, "LAK": 0.027, "HSE06": 0.028}}, "structure_in_r²SCAN": {"conventional_cell": {"lengths_A": [3.5427, 3.5427, 5.5446], "angles_deg": [90.0, 90.0, 120.0]}, "primitive_vectors_A": [[3.5427, 0.0, 0.0], [-1.7713, 3.0681, 0.0], [0.0, 0.0, 5.5446]], "fractional_sites": [["Tl", 0.3333, 0.6667, 0.25], ["Tl", 0.6667, 0.3333, 0.75]]}, "run_times": ["r²SCAN relaxation of the crystal, with a search for lower electronic states, in our DFT code (2 atoms): 94 s on 16 vCPUs (Intel Xeon).", "r²SCAN Fermi sheets at 295 K, with their orbits in a magnetic field, in our DFT code (2 atoms): 158 s on 16 vCPUs (AMD EPYC).", "r²SCAN Fermi sheets at 0 K, with their orbits in a magnetic field, in our DFT code, 2 runs (2 atoms): 21 to 42 s each on 16 vCPUs (AMD EPYC).", "PBEsol Fermi sheets at 295 K, with their orbits in a magnetic field, in our DFT code (2 atoms): 143 s on 16 vCPUs (AMD EPYC).", "LAK Fermi sheets at 295 K, with their orbits in a magnetic field, in our DFT code (2 atoms): 251 s on 16 vCPUs (Intel Xeon).", "HSE06 Fermi sheets at 295 K, with their orbits in a magnetic field, in our DFT code (2 atoms): 240 s on 16 vCPUs (Intel Xeon).", "r²SCAN with spin–orbit coupling Fermi sheets at 295 K, with their orbits in a magnetic field, in our DFT code (2 atoms): 101 s on 16 vCPUs (Intel Xeon).", "r²SCAN phonons and their Hall coefficient, in our DFT code (2 atoms): 279 s on 32 vCPUs (AMD EPYC).", "PBEsol relaxation of the crystal, with a search for lower electronic states, in our DFT code (2 atoms): 41 s on 32 vCPUs (Intel Xeon).", "PBEsol phonons and their Hall coefficient, in our DFT code (2 atoms): 564 s on 32 vCPUs (Intel Xeon).", "RPBE relaxation of the crystal, with a search for lower electronic states, in our DFT code (2 atoms): 53 s on 32 vCPUs (Intel Xeon).", "RPBE phonons and their Hall coefficient, in our DFT code (2 atoms): 358 s on 32 vCPUs (Intel Xeon)."]}